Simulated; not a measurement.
{"formula": "K2Zn3O4", "space_group": "C2/c", "property": "infrared spectrum", "method": {"name": "r²SCAN, from the harmonic vibrations at Γ and the Born charges", "program": "dft", "known_error": "In our tests of r²SCAN on 200 measured infrared and Raman lines of 41 crystals, half of the frequencies were within 1.6% and nine in ten within 7%, soft ones worst, but no intensity was compared with a measurement."}, "notes": ["By symmetry, the optical modes are 13Ag + 14Bg, seen in Raman spectra alone; and 12Au + 12Bu, seen in infrared spectra alone.", "Only a few kinds of bond are examined in naming a mode's motion, so it may also stretch others.", "The lines are at their harmonic, transverse frequencies. Stability away from Γ wasn't calculated. Intensities are areas, averaged over directions and for a mole of the formula as it's written. A relative one has the largest as 100, and is null where symmetry forbids the line. Brackets give the direction of the field that is absorbed. Only the main shares of the kinetic energy are given.", "The remaining notes are on the crystal's structure and ground state.", "The gap of an oxide of Zn, Cd, In or tetravalent Sn in r²SCAN is often half the real one."], "caution": "Some of these results are doubtful; see the notes after them.", "structure": {"cell": {"a": 14.745, "b": 6.359, "c": 5.707, "beta": 102.75}, "sites": [["K", "8f", 0.1185, 0.1218, 0.4875], ["Zn", "4e", 0, 0.5188, 0.25], ["Zn", "8f", 0.1914, 0.3829, 0.0853], ["O", "8f", 0.0584, 0.3221, 0.0436], ["O", "8f", 0.2363, 0.376, 0.7833]], "relaxed_in": "r²SCAN", "starting_structure": "a calculated one from the Materials Project"}, "values": {"infrared_active_lines": 24, "strongest_line_cm-1": 377, "its_intensity_km_per_mol": 570, "total_intensity_km_per_mol": 3911, "highest_polar_longitudinal_frequency_cm-1": 611, "lines": [{"frequency_cm-1": 83, "symmetry": "Bg", "relative_intensity": null, "raman_active": true, "kinetic_energy": "K 46%, Zn 45%"}, {"frequency_cm-1": 87, "symmetry": "Ag", "relative_intensity": null, "raman_active": true, "kinetic_energy": "K 79%, Zn 17%"}, {"frequency_cm-1": 87, "symmetry": "Au (∥ b)", "relative_intensity": 3, "raman_active": false, "kinetic_energy": "K 41%, Zn 41%, O 19%"}, {"frequency_cm-1": 94, "symmetry": "Bu (⊥ b)", "relative_intensity": 5, "raman_active": false, "kinetic_energy": "Zn 62%, O 21%, K 18%"}, {"frequency_cm-1": 107, "symmetry": "Bu (⊥ b)", "relative_intensity": 11, "raman_active": false, "kinetic_energy": "K 62%, Zn 31%"}, {"frequency_cm-1": 111, "symmetry": "Bu (⊥ b)", "relative_intensity": 0, "raman_active": false, "kinetic_energy": "K 72%, Zn 24%"}, {"frequency_cm-1": 112, "symmetry": "Bg", "relative_intensity": null, "raman_active": true, "kinetic_energy": "Zn 66%, K 26%"}, {"frequency_cm-1": 116, "symmetry": "Ag", "relative_intensity": null, "raman_active": true, "kinetic_energy": "Zn 63%, K 29%"}, {"frequency_cm-1": 119, "symmetry": "Ag", "relative_intensity": null, "raman_active": true, "kinetic_energy": "K 50%, Zn 34%, O 16%"}, {"frequency_cm-1": 121, "symmetry": "Au (∥ b)", "relative_intensity": 0, "raman_active": false, "kinetic_energy": "K 58%, Zn 32%"}, {"frequency_cm-1": 127, "symmetry": "Bg", "relative_intensity": null, "raman_active": true, "kinetic_energy": "K 60%, Zn 35%"}, {"frequency_cm-1": 129, "symmetry": "Au (∥ b)", "relative_intensity": 0, "raman_active": false, "kinetic_energy": "Zn 54%, K 31%"}, {"frequency_cm-1": 135, "symmetry": "Bg", "relative_intensity": null, "raman_active": true, "kinetic_energy": "Zn 53%, K 41%"}, {"frequency_cm-1": 135, "symmetry": "Ag", "relative_intensity": null, "raman_active": true, "kinetic_energy": "Zn 70%, K 24%"}, {"frequency_cm-1": 152, "symmetry": "Au (∥ b)", "relative_intensity": 5, "raman_active": false, "kinetic_energy": "K 47%, Zn 45%"}, {"frequency_cm-1": 153, "symmetry": "Ag", "relative_intensity": null, "raman_active": true, "kinetic_energy": "Zn 69%, K 25%"}, {"frequency_cm-1": 158, "symmetry": "Bg", "relative_intensity": null, "raman_active": true, "kinetic_energy": "K 63%, Zn 34%"}, {"frequency_cm-1": 158, "symmetry": "Bu (⊥ b)", "relative_intensity": 2, "raman_active": false, "kinetic_energy": "K 75%, Zn 24%"}, {"frequency_cm-1": 170, "symmetry": "Au (∥ b)", "relative_intensity": 19, "raman_active": false, "kinetic_energy": "K 64%, Zn 27%"}, {"frequency_cm-1": 172, "symmetry": "Ag", "relative_intensity": null, "raman_active": true, "kinetic_energy": "K 48%, Zn 45%"}, {"frequency_cm-1": 174, "symmetry": "Bu (⊥ b)", "relative_intensity": 12, "raman_active": false, "kinetic_energy": "Zn 72%, O 18%"}, {"frequency_cm-1": 182, "symmetry": "Bg", "relative_intensity": null, "raman_active": true, "kinetic_energy": "K 54%, Zn 40%"}, {"frequency_cm-1": 205, "symmetry": "Ag", "relative_intensity": null, "raman_active": true, "kinetic_energy": "Zn 47%, K 32%, O 21%"}, {"frequency_cm-1": 217, "symmetry": "Au (∥ b)", "relative_intensity": 6, "raman_active": false, "kinetic_energy": "Zn 62%, K 26%"}, {"frequency_cm-1": 220, "symmetry": "Au (∥ b)", "relative_intensity": 10, "raman_active": false, "kinetic_energy": "O 76%, Zn 15%"}, {"frequency_cm-1": 223, "symmetry": "Bu (⊥ b)", "relative_intensity": 3, "raman_active": false, "kinetic_energy": "Zn 85%"}, {"frequency_cm-1": 224, "symmetry": "Ag", "relative_intensity": null, "raman_active": true, "kinetic_energy": "O 75%"}, {"frequency_cm-1": 235, "symmetry": "Bg", "relative_intensity": null, "raman_active": true, "kinetic_energy": "Zn 56%, O 42%"}, {"frequency_cm-1": 253, "symmetry": "Bg", "relative_intensity": null, "raman_active": true, "kinetic_energy": "O 71%, Zn 24%"}, {"frequency_cm-1": 258, "symmetry": "Bg", "relative_intensity": null, "raman_active": true, "kinetic_energy": "Zn 82%, O 15%"}, {"frequency_cm-1": 260, "symmetry": "Bu (⊥ b)", "relative_intensity": 82, "raman_active": false, "kinetic_energy": "O 90%"}, {"frequency_cm-1": 310, "symmetry": "Bg", "relative_intensity": null, "raman_active": true, "kinetic_energy": "O 85%", "motion": "stretches Zn–O"}, {"frequency_cm-1": 312, "symmetry": "Bu (⊥ b)", "relative_intensity": 65, "raman_active": false, "kinetic_energy": "O 78%, Zn 21%", "motion": "stretches Zn–O"}, {"frequency_cm-1": 350, "symmetry": "Au (∥ b)", "relative_intensity": 83, "raman_active": false, "kinetic_energy": "O 65%, Zn 34%", "motion": "stretches Zn–O"}, {"frequency_cm-1": 354, "symmetry": "Ag", "relative_intensity": null, "raman_active": true, "kinetic_energy": "O 88%", "motion": "stretches Zn–O"}, {"frequency_cm-1": 364, "symmetry": "Ag", "relative_intensity": null, "raman_active": true, "kinetic_energy": "O 85%", "motion": "stretches Zn–O"}, {"frequency_cm-1": 377, "symmetry": "Bu (⊥ b)", "relative_intensity": 100, "raman_active": false, "kinetic_energy": "O 77%, Zn 23%", "motion": "stretches Zn–O"}, {"frequency_cm-1": 384, "symmetry": "Bg", "relative_intensity": null, "raman_active": true, "kinetic_energy": "O 68%, Zn 31%", "motion": "stretches Zn–O"}, {"frequency_cm-1": 388, "symmetry": "Bu (⊥ b)", "relative_intensity": 82, "raman_active": false, "kinetic_energy": "O 74%, Zn 26%", "motion": "stretches Zn–O"}, {"frequency_cm-1": 412, "symmetry": "Ag", "relative_intensity": null, "raman_active": true, "kinetic_energy": "O 96%", "motion": "stretches Zn–O"}, {"frequency_cm-1": 424, "symmetry": "Au (∥ b)", "relative_intensity": 19, "raman_active": false, "kinetic_energy": "O 82%, Zn 18%", "motion": "stretches Zn–O"}, {"frequency_cm-1": 438, "symmetry": "Bg", "relative_intensity": null, "raman_active": true, "kinetic_energy": "O 92%", "motion": "stretches Zn–O"}, {"frequency_cm-1": 452, "symmetry": "Au (∥ b)", "relative_intensity": 2, "raman_active": false, "kinetic_energy": "O 99%", "motion": "stretches Zn–O"}, {"frequency_cm-1": 458, "symmetry": "Bu (⊥ b)", "relative_intensity": 89, "raman_active": false, "kinetic_energy": "O 92%", "motion": "stretches Zn–O"}, {"frequency_cm-1": 477, "symmetry": "Au (∥ b)", "relative_intensity": 8, "raman_active": false, "kinetic_energy": "O 92%", "motion": "stretches Zn–O"}, {"frequency_cm-1": 514, "symmetry": "Au (∥ b)", "relative_intensity": 61, "raman_active": false, "kinetic_energy": "O 95%", "motion": "stretches Zn–O"}, {"frequency_cm-1": 516, "symmetry": "Bg", "relative_intensity": null, "raman_active": true, "kinetic_energy": "O 91%", "motion": "stretches Zn–O"}, {"frequency_cm-1": 548, "symmetry": "Ag", "relative_intensity": null, "raman_active": true, "kinetic_energy": "O 93%", "motion": "stretches Zn–O"}, {"frequency_cm-1": 572, "symmetry": "Ag", "relative_intensity": null, "raman_active": true, "kinetic_energy": "O 92%", "motion": "stretches Zn–O"}, {"frequency_cm-1": 586, "symmetry": "Bu (⊥ b)", "relative_intensity": 20, "raman_active": false, "kinetic_energy": "O 97%", "motion": "stretches Zn–O"}, {"frequency_cm-1": 640, "symmetry": "Bg", "relative_intensity": null, "raman_active": true, "kinetic_energy": "O 98%", "motion": "stretches Zn–O"}]}, "ground_state": {"method": "r²SCAN", "program": "dft", "energy_above_hull_meV_per_atom": 0, "magnetic_order": "none"}, "notes_on_the_results": {"notes": ["The second strongest line, at 458 cm⁻¹, is 89% as strong as the strongest, so a small error could make them change places.", "The Born charges, as means over directions and each element's atoms, are 1.19 for K, 1.93 for Zn and −2.04 for O. A line's dipole needn't follow from the mean Born charges, since their principal values run from 1.39 to 2.41 for Zn and from −2.71 to −1.50 for O."]}, "run_times": {"this_property": ["r²SCAN DFPT Γ-point phonons, permittivity and Born charges with their ground state (18 atoms, 60 k-points, further k-points of its own for the field's response): 1.7 min on 16 vCPUs (AMD EPYC)."]}}